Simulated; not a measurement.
{"material": "amorphous Hf₄₈Ti₂₂La₂₀Ba₁₀ oxide", "nominal_atomic_percent": {"Ba": 3.57, "Hf": 17.14, "La": 7.14, "O": 64.29, "Ti": 7.86}, "how_its_cells_were_made": "The learned potential PET-MAD-S 1.6 cooled 6 melts of about 99 atoms (starting temperature 4000 to 4400 K) at 88 to 98 K/ps, with its pressure corrected to DFT's, to 45% of their starting temperature, and then to 300 K in a few ps. VASP, in r²SCAN+rVV10 without spin, then relaxed each glass's atoms and volume at 0 K. Springs kept the hot anions from pairing. So fast a quench leaves more disorder than a real glass has, and the composition may really crystallise or unmix.", "cell": "Number 1 of 6. One cell's values scatter about the glass's.", "atoms_in_the_cell": {"Ba": 3, "Hf": 17, "La": 8, "O": 65, "Ti": 8}, "structure": {"method": "A learned potential's quench, last relaxed in r²SCAN+rVV10 by our DFT code.", "cubic_cell_side_angstrom": 11.162, "positions_angstrom": {"Ba": [[2.92, 3.44, 10.1], [3.62, 2.29, 6.46], [1.3, 10.62, 10.61]], "Hf": [[5.1, 6.29, 5.15], [10.95, 2.62, 1.29], [9.84, 8.42, 3.65], [5.47, 10.67, 0.49], [9.65, 3.71, 9.6], [8.77, 8.56, 10.15], [9.3, 5.35, 3.79], [3.68, 7.87, 10.98], [2.88, 6.84, 7.86], [11.04, 2.55, 4.72], [0.64, 4.49, 7.17], [2.5, 9.09, 2.65], [7.8, 0.33, 6.58], [5.37, 10.42, 4.51], [8.4, 0.51, 10.0], [4.47, 5.22, 1.46], [7.96, 0.26, 2.68]], "La": [[6.54, 7.92, 2.4], [6.28, 5.68, 9.29], [3.27, 1.94, 2.29], [8.37, 7.55, 6.58], [7.12, 3.14, 0.91], [1.14, 6.04, 1.47], [11.02, 10.42, 6.83], [5.6, 9.33, 8.29]], "O": [[10.34, 7.16, 10.62], [1.11, 2.71, 6.19], [9.22, 0.44, 8.05], [1.02, 2.01, 3.06], [2.05, 7.22, 3.39], [7.47, 2.2, 3.1], [7.41, 9.6, 6.91], [8.07, 7.52, 0.55], [7.33, 11.11, 4.63], [8.59, 9.49, 2.54], [6.25, 6.45, 6.76], [4.27, 9.1, 1.56], [0.89, 6.67, 7.13], [4.52, 1.16, 0.45], [0.36, 9.4, 3.03], [8.13, 5.11, 2.02], [1.92, 8.32, 0.84], [8.18, 7.11, 4.11], [4.43, 7.07, 9.15], [10.14, 6.65, 2.26], [9.59, 9.33, 5.38], [5.34, 6.93, 0.53], [8.26, 5.0, 10.52], [3.5, 8.74, 7.44], [6.82, 2.23, 6.31], [6.65, 0.66, 8.38], [7.73, 2.53, 9.76], [7.53, 7.64, 8.89], [10.43, 3.79, 3.05], [4.25, 9.75, 10.24], [1.38, 1.98, 0.39], [3.31, 6.65, 5.86], [3.34, 10.18, 4.22], [4.87, 1.53, 4.21], [7.11, 9.95, 10.31], [10.1, 8.47, 8.33], [1.97, 10.98, 1.98], [9.28, 1.81, 5.64], [5.02, 4.22, 5.13], [0.11, 3.13, 8.63], [2.73, 4.18, 1.85], [10.04, 4.3, 5.69], [5.34, 4.27, 11.1], [10.02, 0.84, 2.23], [1.35, 5.01, 5.14], [7.66, 4.34, 4.69], [5.15, 3.35, 8.46], [5.3, 3.53, 2.47], [0.16, 0.45, 4.77], [3.0, 5.94, 0.1], [10.36, 5.47, 8.51], [1.44, 8.89, 5.72], [1.73, 7.67, 9.38], [6.06, 10.53, 2.47], [9.72, 2.02, 10.94], [10.66, 4.45, 0.28], [9.79, 10.3, 10.46], [8.11, 3.93, 7.83], [5.57, 8.42, 4.62], [7.37, 0.72, 0.73], [10.62, 6.78, 4.75], [4.79, 10.79, 6.38], [5.14, 6.18, 3.12], [2.48, 4.78, 7.98], [2.06, 11.14, 7.17]], "Ti": [[8.4, 3.42, 6.06], [5.98, 3.0, 4.09], [6.66, 2.53, 8.23], [2.89, 9.9, 6.19], [11.16, 7.12, 8.92], [9.08, 6.01, 0.71], [1.35, 6.76, 5.11], [0.39, 0.12, 3.02]]}}, "density": {"method": "The volume that VASP's r²SCAN+rVV10 gave after the learned potential's quench.", "known_error": "It was 4% from the measured density (root mean square) in 45 oxide glasses and dense films.", "g_per_cm3": 7.14}, "thermal_conductivity": {"method": "Calculated by the harmonic theory of Allen and Feldman, in r²SCAN+rVV10 without spin, by our plane-wave PAW DFT code. That relaxed the cell's atoms again at its volume, to 0.003 eV/Å, and found its force constants by perturbation theory, at 500 eV and Γ. They were interpolated to 4×4×4 wavevectors, with the long-ranged forces of the Born charges. A mode's diffusivity sums its couplings to the others by the heat flux, and we gave that sum's delta function a Gaussian's standard deviation of 1 meV, which is four spacings of the lower half of the modes. The modes have Bose–Einstein statistics, and the structure is frozen at every temperature. Anharmonicity, the long free paths of sound waves, any electrons' heat and a film's interfaces are left out.", "known_error": "It usually reads low, and it failed its check on films. For about 55 bulk oxide glasses at room temperature, it gave a median 0.8 of the measured value, and 0.65 to 1.1 for eight in ten. About a quarter of those were measured as diffusivities, which we multiplied by our own heat capacities. For 19 oxide and nitride films the median was 0.8 too, but that range was 0.5 to 1.6, and it predicted the changes between one laboratory's films no better than assuming none. In–Zn and In–Ga–Zn oxides read 0.45 to 0.75, and no oxide of Hf or Zr could be checked. Other temperatures are nearly unchecked, and the cold values can be much lower still, as Si₃N₄'s was at 100 K.", "at_300_k_w_per_m_k": 0.708, "along_x_y_and_z_at_300_k_w_per_m_k": [0.672, 0.743, 0.709], "by_temperature_w_per_m_k": {"100 K": 0.354, "150 K": 0.485, "200 K": 0.585, "250 K": 0.657, "300 K": 0.708, "400 K": 0.772, "500 K": 0.807, "600 K": 0.828}}, "dielectric_response": {"method": "Perturbation theory in r²SCAN+rVV10 by our DFT code, on a shifted 2×2×2 mesh, with the ions' part from the harmonic modes at Γ. One soft mode can dominate that part in a cell.", "known_error": "These weren't themselves checked against measurements. In 356 oxide cells both constants were a median 2% above those of a method in VASP, whose static constant erred by about 25% against measured oxides. That one was 1.6 to 1.8 times too high for five of nine films with much La or Zr, and only 0.4 to 0.6 of the four highest measured constants, those of Nb₂O₅, SrTa₂O₆, LaLuO₃ and a bismuth borate.", "electronic_dielectric_constant": 4.28, "static_dielectric_constant": 18.2, "mean_born_charges_e": {"Ba": 2.91, "Hf": 4.85, "La": 4.23, "O": -2.46, "Ti": 4.38}}, "run_times": ["r²SCAN+rVV10 relaxation, perturbation theory with a field and Allen–Feldman sums in our DFT code (101 atoms): 897 s on 16 vCPUs (AMD EPYC)."]}